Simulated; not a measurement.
{"formula": "CuAlCr4Te8", "space_group": "F-43m", "property": "Bader charges", "method": {"name": "r²SCAN+rVV10, with Bader's analysis of the density", "program": "our DFT code", "known_error": "In our tests on over 100 crystals, our DFT code's and VASP's mean charges of an element differed by 0.01 e in the median, and by about 0.3 e at most, in perchlorates, where our DFT code's match a calculation with all the electrons."}, "notes": ["Sites are numbered by element in the order of the structure's list, and are given only where an element's atoms differ by 0.05 e or more.", "A Bader charge is not an oxidation state: in a salt it's usually smaller, and in an alloy it also counts how the atoms share the space.", "Our own script averages the atoms' charges, and gives any maximum of the density on a bond between two like atoms of a non-metal or metalloid to those atoms.", "The values leave out spin–orbit coupling.", "The remaining notes are on the crystal's structure and ground state.", "The ground state's band edges weren't searched for again with spin–orbit coupling, so its gap with that may be too wide. The ground state's two gaps alone don't show whether spin–orbit coupling has inverted the bands.", "Without a U, the gap in r²SCAN+rVV10 of a compound with moments on an open d shell can be several times too narrow.", "With spin–orbit coupling a gap in r²SCAN+rVV10 is usually too narrow, unless the bands are inverted, so it needn't be nearer the real one than the gap without.", "r²SCAN+rVV10 can choose the wrong magnetic order, or give one to a crystal that really has none."], "caution": "The crystal's structure or ground state is in some doubt; see the notes after the results.", "structure": {"cell": {"a": 11.305}, "sites": [["Cu", "4a", 0, 0, 0], ["Al", "4c", 0.25, 0.25, 0.25], ["Cr", "16e", 0.6285, 0.6285, 0.6285], ["Te", "16e", 0.384, 0.384, 0.384], ["Te", "16e", 0.8679, 0.8679, 0.8679]], "relaxed_in": "r²SCAN+rVV10", "starting_structure": "a calculated one, made by putting other elements into a structure from the Materials Project or the Crystallography Open Database and relaxing it with the learned potential PET-OMat"}, "values": {"mean_charges_e": {"Cu": 0.25, "Al": 1.98, "Cr": 1.02, "Te": -0.79}, "charges_of_unlike_sites_e": {"Te1": -0.97, "Te2": -0.61}, "mean_basin_volumes_Å3": {"Cu": 17.4, "Al": 8.7, "Cr": 12.2, "Te": 35.8}}, "ground_state": {"method": "r²SCAN+rVV10", "program": "our DFT code", "energy_above_hull_meV_per_atom": 0, "magnetic_order": "antiferromagnetic", "kind_of_order_is_decided_in_this_method": false}, "notes_on_the_results": {"notes": ["The remaining notes are on the crystal's structure and ground state.", "The magnetic order is undecided, since the lowest states are too close to rank with confidence.", "The gap depends on the order: in r²SCAN+rVV10 and on the same k-points, another state, with a net moment of 12.0 μB per formula unit, has no gap."]}, "run_times": {"this_property": ["Our DFT code, r²SCAN+rVV10 single point with Bader charges (28 atoms, 216 k-points, spin-polarised): 2.3 min on 16 vCPUs (AMD EPYC)."]}}